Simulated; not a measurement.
{"formula": "Lu2Ge2O7", "space_group": "P4_12_12", "property": "Pockels effect", "method": {"name": "r²SCAN perturbation theory for χ⁽²⁾, the Raman tensors, the Born charges and the vibrations at Γ, in a clamped cell at 0 K and at low optical frequency", "program": "The DFT code, with our own scripts for combining those by Veithen, Gonze and Ghosez's formula", "known_error": "In our tests on ten bulk crystals with gaps over 1.5 eV in r²SCAN, a main entry was typically 16% from the measured one and 0.6 to 1.3 times it, but three or four times off against films of AlN and GaN, and other entries were rougher."}, "notes": ["r is in Voigt's notation, with x, y and z along a, b and c. Symmetry gives the entries that aren't listed, and all change sign in the inverted crystal.", "Each largest value is over all polarisations of the light and directions of the field. The field's sense, which isn't given, is the one that makes r positive, and its parts' signs follow that.", "A field E changes the refractive index n by −n³rE/2.", "The remaining notes are on the crystal's structure and ground state.", "A real form can lie above another if it is made at high pressure or temperature. DFT can also misrank two forms, as r²SCAN puts rutile above anatase, and hcp Co above bcc.", "The gap in r²SCAN is typically 20 to 30% too narrow, by our tests."], "values": {"largest_r_pm_per_V": 0.08, "largest_n3r_pm_per_V": 0.53, "largest_n3r_over_the_permittivity_along_the_field_pm_per_V": 0.05, "of_the_largest_r": {"light_polarised": "at θ = 45° from z, at any φ", "field": "at θ = 90° from z and at the light's φ plus 90°", "electrons_part_pm_per_V": 0.0, "ions_part_pm_per_V": 0.08, "clamped_permittivity_along_the_field": 10.3, "vibrations_that_give_most": [{"frequency_cm-1": 232, "part_pm_per_V": 0.14, "kinetic_energy": "60% on O, 26% on Ge and 15% on Lu"}, {"frequency_cm-1": 268, "part_pm_per_V": -0.14, "kinetic_energy": "65% on O and 29% on Ge"}, {"frequency_cm-1": 280, "part_pm_per_V": 0.14, "kinetic_energy": "79% on O, 11% on Ge and 10% on Lu"}]}, "r_pm_per_V": {"r41": 0.08}, "electrons_parts_pm_per_V": {"r41": 0.0}, "ions_parts_pm_per_V": {"r41": 0.08}, "refractive_indices_for_light_polarised": {"across c": 1.89, "along c": 1.88}}, "structure": {"cell": {"a": 6.726, "c": 12.235}, "sites": [["Lu", "8b", 0.1271, 0.3559, 0.1143], ["Ge", "8b", 0.101, 0.1496, 0.6322], ["O", "4a", 0.8045, 0.8045, 0], ["O", "8b", 0.0362, 0.0783, 0.871], ["O", "8b", 0.0646, 0.6624, 0.1793], ["O", "8b", 0.1429, 0.3216, 0.2938]], "relaxed_in": "r²SCAN", "starting_structure": "a calculated one from the Materials Project"}, "ground_state": {"method": "r²SCAN", "program": "dft", "energy_above_hull_meV_per_atom": 18, "magnetic_order": "none"}, "notes_on_the_results": {"notes": ["The electrons' response keeps r²SCAN's own gap, which is about 4.4 eV on its k-mesh, though a mesh can miss the band edges. The cell is clamped, as above its acoustic resonances, so the part that a piezoelectric strain adds is left out.", "The product n³r is largest for about the same light and field as r.", "The ratio of n³r to the clamped permittivity along the field is largest for about the same light and field as r.", "The remaining notes are on the crystal's structure and ground state.", "The crystal lies 18 meV per atom above another structure of this formula, one built by analogy with a form of Ho₂Ge₂O₇, in space group Fd-3m."]}, "run_times": {"this_property": ["r²SCAN DFPT Raman tensors and χ⁽²⁾ with their ground state (44 atoms, 18 k-points, further k-points of its own for the field's response): 4.8 min on 16 vCPUs (AMD EPYC).", "r²SCAN DFPT Γ-point phonons, permittivity and Born charges with their ground state (44 atoms, 16 k-points, further k-points of its own for the field's response): 4.6 min on 16 vCPUs (AMD EPYC).", "Together these used 2.5 vCPU-hours."]}}